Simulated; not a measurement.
{"formula": "CdS", "space_group": "F-43m", "property": "a dopant's or impurity's charge states, levels and formation energy", "of": {"defect": "interstitial Cr"}, "series": ["Guests between the atoms in CdS (F-43m)", "Cr between the atoms in different crystals"], "results": {"r²SCAN": {"method": {"name": "r²SCAN supercell at one k-point, searched from several starting structures in PBEsol, corrected for its size, and set against HSE06's band edges, with the energies of the states that are stable or nearly so from a larger supercell of 128 atoms", "program": "VASP 6.6.1 for the supercells and the alignment of the band edges, and our DFT code for the host's permittivities, gap in HSE06 and competing phases, with our own scripts for the search, the relaxations and the size correction", "known_error": "As it's run here, against 10 measured levels of interstitials (all in Si or Ge), this method was 0.08 eV off on average, or 7% of the gap (18% at worst), where guessing mid-gap is 27% off. Any that it didn't find in the gap (2) count as at its edge. That passed our mark. The tests of the method as it's run here weren't blind: the calculation, and our rules for which values count, were refined after results on those cases had been seen, though nothing was fitted to them. Formation energies were checked only for 8 interstitial 3d metals in Si, and were 0.43 eV (16%) from measured ones on average, and mostly too low.", "formation_energies": "They are VASP's, all lowered by 0.01 eV, which is our DFT code's difference from it on single points at a charge of +2, each with its own elements. That is because VASP's PAW files here are lighter."}, "values": {"host_band_gap_in_HSE06_eV": 2.11, "stable_charges": [3, 2, 1, 0], "further_charges_may_be_stable": true, "transition_levels": [{"charges": "+3/+2", "above_valence_band_eV": 0.25, "below_conduction_band_eV": 1.86}, {"charges": "+2/+1", "above_valence_band_eV": 1.05, "below_conduction_band_eV": 1.05}, {"charges": "+1/0", "above_valence_band_eV": null, "below_conduction_band_eV": null}], "formation_energy_with_fermi_level_at_valence_band_top_eV": {"+4": -0.86, "+3": -1.35, "+2": -1.1, "+1": -0.05, "0": null}, "formation_energy_with_fermi_level_in_mid_gap_eV": 1.0, "growth_for_these_energies": {"favours_the_defect": "most", "chemical_potentials_from_elements_at_0_K_eV": {"Cr": -0.35}, "in_equilibrium_with": ["elemental Cd", "solid CdCr₂S₄ from the Materials Project"]}, "unpaired_electrons": {"+3": 3, "+2": 4, "+1": 5}, "capture_of_a_carrier": {"charge_before": 1, "captures": "hole", "zero_phonon_line_eV": 1.05, "relaxation_energy_eV": 0.43, "mean_phonon_energy_meV": 26, "huang_rhys_factor": 16.5, "classical_barrier_to_nonradiative_capture_eV": 0.23, "emission_peak_if_radiative_eV": 0.62, "emission_width_at_300_K_eV": 0.37}}, "bader_charges": {"method": "Bader's partition of r²SCAN's density in our DFT code, on VASP's structures and spins, in units of e. They are usually much smaller than formal charges.", "by_the_cell's_charge": {"+3": {"guest": 1.34, "nearest_neighbours": [{"element": "S", "count": 4, "mean_charge": -0.94, "in_the_perfect_crystal": -0.94}]}, "+2": {"guest": 1.15, "nearest_neighbours": [{"element": "S", "count": 4, "mean_charge": -1.0, "in_the_perfect_crystal": -0.94}]}, "+1": {"guest": 0.84, "nearest_neighbours": [{"element": "Cd", "count": 4, "mean_charge": 0.92, "in_the_perfect_crystal": 0.94}, {"element": "S", "count": 4, "mean_charge": -1.02, "in_the_perfect_crystal": -0.94}]}}}, "second_code": {"method": "Our DFT code repeated the stable states in r²SCAN as single points on VASP's structures and spins, with its own PAW files and its own energies of the elements. It then searched each for a lower electronic state, with the spin free and the atoms held. The structures, the band edges, any change in a larger supercell and any hydrogen-like estimate are taken from the first calculation, so those aren't checked.", "levels_above_valence_band": {"(+3/+2)": {"VASP_eV": 0.25, "dft_eV": 0.31, "difference_as_percent_of_the_gap": 2.8}, "(+2/+1)": {"VASP_eV": 1.05, "dft_eV": 1.11, "difference_as_percent_of_the_gap": 2.8}}, "formation_energy_from_the_elements_in_mid_gap": {"VASP_eV": 0.67, "dft_eV": 0.65, "difference_as_percent": -2.2}, "search_by_charge": {"+3": "It found no state more than 0.05 eV lower.", "+2": "It found no state more than 0.05 eV lower.", "+1": "It found no state more than 0.05 eV lower."}}}, "HSE06": {"method": {"name": "HSE06 supercell at one k-point, with the atoms relaxed from where r²SCAN left them after a search in PBEsol, and corrected for its size, with r²SCAN's changes of energy in a larger supercell of 128 atoms", "program": "Our DFT code, after the semilocal runs in VASP 6.6.1, with our own scripts for the search, the relaxations and the size correction", "known_error": "As it's run here, against 9 measured levels of interstitials (all in Si or Ge), this method was 0.13 eV off on average, or 12% of the gap (28% at worst), where guessing mid-gap is 26% off. Any that it didn't find in the gap (2) count as at its edge. That missed our pass mark, since it lacked over a fifth of the levels. It gave no value for 1 more. The tests of the method as it's run here weren't blind: the calculation, and our rules for which values count, were refined after results on those cases had been seen, though nothing was fitted to them."}, "values": {"host_band_gap_eV": 2.11, "stable_charges": [3, 2, 1, 0], "further_charges_may_be_stable": true, "transition_levels": [{"charges": "+3/+2", "above_valence_band_eV": 0.01, "below_conduction_band_eV": 2.1}, {"charges": "+2/+1", "above_valence_band_eV": 1.12, "below_conduction_band_eV": 0.99}, {"charges": "+1/0", "above_valence_band_eV": null, "below_conduction_band_eV": null}], "capture_of_a_carrier": {"charge_before": 1, "captures": "hole", "zero_phonon_line_eV": 1.12, "relaxation_energy_eV": 0.54, "mean_phonon_energy_meV": 30, "huang_rhys_factor": 17.9, "classical_barrier_to_nonradiative_capture_eV": 0.16, "emission_peak_if_radiative_eV": 0.58, "emission_width_at_300_K_eV": 0.41}}}, "DD-RSH-CAM": {"method": {"name": "DD-RSH-CAM supercell at one k-point, with the atoms relaxed from where r²SCAN left them after a search in PBEsol, and corrected for its size, with r²SCAN's changes of energy in a larger supercell of 128 atoms", "program": "Our DFT code, after the semilocal runs in VASP 6.6.1, with our own scripts for the search, the relaxations and the size correction", "known_error": "As it's run here, against 9 measured levels of interstitials (all in Si or Ge), this method was 0.23 eV off on average, or 20% of the gap (54% at worst), and mostly too high, where guessing mid-gap is 26% off. Any that it didn't find in the gap (2) count as at its edge. That missed our pass mark, since it lacked over a fifth of the levels. It gave no value for 1 more. The tests of the method as it's run here weren't blind: the calculation, and our rules for which values count, were refined after results on those cases had been seen, though nothing was fitted to them."}, "values": {"host_band_gap_eV": 2.68, "stable_charges": [2, 1, 0], "further_charges_may_be_stable": true, "transition_levels": [{"charges": "+2/+1", "above_valence_band_eV": 1.72, "below_conduction_band_eV": 0.96}, {"charges": "+1/0", "above_valence_band_eV": null, "below_conduction_band_eV": null}], "capture_of_a_carrier": {"charge_before": 1, "captures": "hole", "zero_phonon_line_eV": 1.72, "relaxation_energy_eV": 0.57, "mean_phonon_energy_meV": 31, "huang_rhys_factor": 18.3, "classical_barrier_to_nonradiative_capture_eV": 0.59, "emission_peak_if_radiative_eV": 1.15, "emission_width_at_300_K_eV": 0.43}}}}, "agreement": "The functionals r²SCAN, HSE06 and DD-RSH-CAM agree that this defect can turn positive (a donor level), but not on its charges: in r²SCAN and HSE06 it is stable at a charge of +3, +2, +1 and 0; in DD-RSH-CAM at +2, +1 and 0. A level counts here however deep it is, and needn't dope the crystal. Further charges may be stable in each. Of the levels that can be compared, (+2/+1) differs most: r²SCAN, HSE06 and DD-RSH-CAM put it 50%, 53% and 64% of the way up their gaps, and differ by 14% of the gap. Levels that aren't settled in r²SCAN, HSE06 and DD-RSH-CAM are left out of this comparison, and may differ more. These results aren't independent: the hybrids start from r²SCAN's structures and spins, or from each other's, and try no other charge, and r²SCAN takes HSE06's band edges.", "formation_energy_from_the_elements_in_mid_gap": {"about": "The guest comes from its element at 0 K, and any atom that it replaces returns to its own, so no compound limits their chemical potentials. The Fermi level is in the middle of HSE06's gap, and each method has its own lowest charge there. The elements have r²SCAN's structures and magnetic orders in each method, but for weak moments and moves worth under 0.05 eV, and any change that r²SCAN found in a larger supercell is added in each. Unless it's noted otherwise, the r²SCAN and rev-vdW-DF2 values are VASP's, shifted by our DFT code's difference from it on single points in r²SCAN. The HSE06 value comes from the same code and supercells as its levels, with no dispersion forces. The rev-vdW-DF2 value comes from single points in VASP on r²SCAN's structures and spins, at each charge within 0.5 eV of the lowest in r²SCAN. HSE06's and rev-vdW-DF2's formation energies haven't been checked against measurements. HSE06's value rests on elemental Cr, and a hybrid is poorly suited to a magnetic metal.", "r²SCAN": {"program": "VASP, shifted towards our DFT code", "charge": 2, "energy_eV": 0.65}, "HSE06": {"program": "our DFT code", "charge": 2, "energy_eV": 0.22, "by_charge_with_fermi_level_at_valence_band_top_eV": {"+3": -1.9, "+2": -1.89, "+1": -0.77}}, "rev-vdW-DF2": {"program": "VASP, shifted towards our DFT code", "charge": 2, "energy_eV": 1.27}, "agreement": {"on_the_sign": "they agree", "spread_eV": 1.05, "spread_as_percent_of_the_mean_size": 147}}, "explaining_quantities": {"about": "These are for the first supercell, and the charges that came out stable, except those whose energy is only an estimate. Each functional relaxes from the last one's structure, and stops once it's predicted to gain under 8 meV more (16 in r²SCAN, after its first step), so distances may be a few hundredths of an Å off its own minimum, or still the last one's. One k-point can split bonds that should be equal, by as much as 6% for a soft centre in a narrow gap, and so a splitting of that size doesn't show a real distortion. A guest's move off its site may be false too. Orbitals are Kohn–Sham ones at the supercell's one k-point, which misses the band edges, and count from that functional's own valence-band top with no correction for the cell's charge, so they aren't transition levels. The nearest atoms needn't all be bonded.", "host_band_edges_on_r²SCAN's_structure_with_the_mean_potentials_aligned": {"r²SCAN": {"valence_band_top_eV": 0.0, "conduction_band_bottom_eV": 1.53}, "HSE06": {"valence_band_top_eV": -0.39, "conduction_band_bottom_eV": 1.72}}, "host_static_permittivity_in_r²SCAN_principal_values": [9.1, 9.1, 9.1], "r²SCAN": {"moments_and_shares": "within VASP's atomic spheres", "by_charge": {"+3": {"nearest_atoms_Å": {"S": [2.3, 2.31, 2.34, 2.35]}, "largest_move_of_a_host_atom_Å": 0.31, "the_cell's_moment_μB": 3, "moment_on_the_guest_μB": 2.72, "highest_filled_orbital": {"eV": -0.07, "percent_on_the_guest": 56}, "lowest_empty_orbital": {"eV": 0.76, "percent_on_the_guest": 69}}, "+2": {"nearest_atoms_Å": {"S": [2.39, 2.4, 2.48, 2.48]}, "largest_move_of_a_host_atom_Å": 0.26, "the_cell's_moment_μB": 4, "moment_on_the_guest_μB": 3.31, "highest_filled_orbital": {"eV": 0.53, "percent_on_the_guest": 71}, "lowest_empty_orbital": {"eV": 1.07, "percent_on_the_guest": 75}}, "+1": {"no_atom_moved_in_this_functional": true, "nearest_atoms_Å": {"S": [2.51, 2.51, 2.51, 2.52], "Cd": [3.03, 3.05, 3.06, 3.06, 3.07, 3.09]}, "largest_move_of_a_host_atom_Å": 0.14, "the_cell's_moment_μB": 5, "moment_on_the_guest_μB": 3.74, "highest_filled_orbital": {"eV": 1.38, "percent_on_the_guest": 81}, "lowest_empty_orbital": {"eV": 2.32, "percent_on_the_guest": 2}}}}, "HSE06": {"moments_and_shares": "Hirshfeld's and Voronoi's, in our DFT code", "by_charge": {"+3": {"nearest_atoms_Å": {"S": [2.29, 2.29, 2.33, 2.35]}, "largest_move_of_a_host_atom_Å": 0.31, "the_cell's_moment_μB": 3, "moment_on_the_guest_μB": 2.89, "highest_filled_orbital": {"eV": -0.2, "percent_on_the_guest": 0}, "lowest_empty_orbital": {"eV": 1.57, "percent_on_the_guest": 56}}, "+2": {"no_atom_moved_in_this_functional": true, "nearest_atoms_Å": {"S": [2.39, 2.4, 2.48, 2.48]}, "largest_move_of_a_host_atom_Å": 0.26, "the_cell's_moment_μB": 4, "moment_on_the_guest_μB": 3.58, "highest_filled_orbital": {"eV": 0.01, "percent_on_the_guest": 39}, "lowest_empty_orbital": {"eV": 2.16, "percent_on_the_guest": 66}}, "+1": {"nearest_atoms_Å": {"S": [2.53, 2.53, 2.54, 2.54], "Cd": [3.04, 3.06, 3.06, 3.06, 3.07, 3.08]}, "largest_move_of_a_host_atom_Å": 0.14, "the_cell's_moment_μB": 5, "moment_on_the_guest_μB": 4.23, "highest_filled_orbital": {"eV": 1.08, "percent_on_the_guest": 65}, "lowest_empty_orbital": {"eV": 2.92, "percent_on_the_guest": 3}}}}, "DD-RSH-CAM": {"moments_and_shares": "Hirshfeld's and Voronoi's, in our DFT code", "by_charge": {"+2": {"nearest_atoms_Å": {"S": [2.41, 2.42, 2.5, 2.5]}, "largest_move_of_a_host_atom_Å": 0.26, "the_cell's_moment_μB": 4, "moment_on_the_guest_μB": 3.66, "highest_filled_orbital": {"eV": -0.2, "percent_on_the_guest": 0}, "lowest_empty_orbital": {"eV": 3.5, "percent_on_the_guest": 3}}, "+1": {"nearest_atoms_Å": {"S": [2.54, 2.54, 2.55, 2.55], "Cd": [3.05, 3.06, 3.07, 3.07, 3.07, 3.08]}, "largest_move_of_a_host_atom_Å": 0.14, "the_cell's_moment_μB": 5, "moment_on_the_guest_μB": 4.35, "highest_filled_orbital": {"eV": 0.73, "percent_on_the_guest": 58}, "lowest_empty_orbital": {"eV": 3.53, "percent_on_the_guest": 2}}}}}, "structure": {"host": {"relaxed_in": "r²SCAN", "relaxed_by": "our DFT code", "cell": {"a": 5.878}, "sites": [["Cd", "4a", 0, 0, 0], ["S", "4c", 0.25, 0.25, 0.25]], "starting_structure": "a measured one from the Crystallography Open Database"}, "defect_in_r²SCAN": {"supercell_vectors_Å": [[-8.816, 0.0, 8.816], [0.0, 8.816, 8.816], [-8.816, 8.816, 0.0]], "the_16_nearest_atoms_from_the_guest_by_charge_Å": {"+3": [["S", 1.31, 1.36, -1.32], ["S", -1.32, 1.36, 1.31], ["S", -1.4, -1.26, -1.39], ["S", 1.39, -1.28, 1.41], ["Cd", -0.01, -3.07, 0.0], ["Cd", 3.2, 0.11, -0.01], ["Cd", -0.02, 0.11, 3.21], ["Cd", -3.22, 0.11, 0.0], ["Cd", 0.0, 0.11, -3.22], ["Cd", -0.01, 3.23, -0.01], ["S", 1.49, -4.33, -1.5], ["S", -1.51, -4.33, 1.5], ["S", 4.43, -1.42, -1.5], ["S", -1.51, -1.42, 4.44], ["S", 1.49, -1.42, -4.45], ["S", -4.45, -1.42, 1.5]], "+2": [["S", 1.37, 1.39, -1.38], ["S", -1.38, 1.4, 1.38], ["S", 1.4, -1.48, 1.4], ["S", -1.4, -1.48, -1.41], ["Cd", 3.11, -0.01, 0.0], ["Cd", -3.11, -0.01, -0.01], ["Cd", 0.0, -0.01, 3.12], ["Cd", -0.01, -0.01, -3.12], ["Cd", 0.0, 3.18, 0.0], ["Cd", 0.0, -3.21, -0.01], ["S", 4.42, 1.45, 1.51], ["S", -4.43, 1.45, -1.51], ["S", 1.51, 1.45, 4.43], ["S", 4.41, -1.52, -1.5], ["S", -1.51, 1.45, -4.43], ["S", -4.42, -1.52, 1.49]], "+1": [["S", 1.42, -1.47, 1.45], ["S", 1.43, 1.45, -1.45], ["S", -1.45, -1.47, -1.43], ["S", -1.46, 1.45, 1.46], ["Cd", 3.03, 0.0, -0.01], ["Cd", -0.01, -0.01, -3.05], ["Cd", -3.06, -0.01, 0.02], ["Cd", -0.02, -0.01, 3.06], ["Cd", -0.02, 3.07, 0.0], ["Cd", -0.02, -3.09, 0.01], ["S", 4.4, 1.46, 1.49], ["S", 4.4, -1.5, -1.48], ["S", 1.47, 4.41, 1.5], ["S", 1.47, -1.5, -4.41], ["S", -1.51, 1.45, -4.41], ["S", -1.51, 4.41, -1.48]]}}}, "notes": {"on all the methods": ["Charges from +4 to 0 were calculated, in a supercell of 54 atoms whose images lie 12.5 Å apart. There, at one mean-value k-point, away from Γ, VASP relaxed 74 defect structures with PBEsol, and then, with r²SCAN, the best at each charge that the defect held. A relaxation stops, often at its first step in the second functional, once it is predicted to gain under 4 meV more in the first or 8 meV in the second (16 after its first step), and that gain is counted. One that runs out of steps may have up to 50 meV left. The size correction (after Kumagai and Oba) uses a static permittivity of 9.1. Of the structures in PBEsol, 40 began from random places, at charges of +4, +3, +2 and +1, and five of these came to no usable end. Where PBEsol left other forms near the best there, the lowest few were relaxed in r²SCAN too. Last, two in PBEsol began from the best structure of a nearby charge. That stage found no clearly lower state that is counted.", "Only its likeliest places and some random ones were calculated, so a lower one may have been missed.", "A guest that takes a host atom's site, and leaves that atom between the others, can count as this defect too, but the search often misses such forms. The values aren't compared with those of the two as separate defects, which may cost less.", "Only the nearest neighbours are listed, so longer bonds may be left out.", "Every value leaves out spin–orbit coupling, which in r²SCAN narrows the host's gap by 0.02 eV (1%).", "The host was relaxed with its symmetry kept. On a coarser k-mesh that both codes took, VASP's gap with the supercell's PAW files differs from our DFT code's in HSE06 by −0.006 eV (−0.3%), and in DD-RSH-CAM by +0.008 eV (+0.3%).", "DD-RSH-CAM's share of exact exchange comes from the electronic permittivity in r²SCAN, and wasn't made self-consistent. Fitted to the screening in the random-phase approximation on r²SCAN's bands, its inverse range is 1.23 Å⁻¹.", "The search can still miss a lower structure. In 91 settled defects of a random sample, twelve further random starting structures at each charge that they held lowered the least energy at some Fermi level by over 0.1 eV in 11, in r²SCAN's first supercell. The median of those falls was 0.4 eV (17% of the gap), and the largest 1.9 eV. Counting unstable charges too, 27 of 424 states fell by over 0.1 eV. This record's values include no such further random structures.", "To scale any error here, 0.1 eV is 4.7% of this crystal's gap in HSE06. The tests and other runs of ours that the methods' notes cite mostly used earlier builds of the programs."], "on r²SCAN": ["Aligned by the mean electrostatic potential, HSE06's valence-band top lies 0.39 eV below r²SCAN's, and its conduction-band bottom 0.19 eV above r²SCAN's, whose gap is 1.53 eV with the supercell's settings. Unless it is said below, a deep level stays put while those edges move, so its depth changes by that edge's shift.", "With r²SCAN, VASP also relaxed the states that are stable or nearly so in a larger supercell, of 128 atoms whose images lie 16.6 Å apart, and corrected them likewise. That changed their energies by −0.06 eV at +3, 0.00 eV at +2 and +0.01 eV at +1. The results include those changes, while the structures and the relaxation that follows a capture are the first cell's. Any other charge takes the change of the nearest one that was repeated. Counting from the valence-band top, the first cell alone gave (+3/+2) at 0.18 eV; (+2/+1) at 1.05 eV; (+1/0) not settled.", "The level (+1/0) isn't given: a further electron may well be held like the one before it, but this method can't show how deeply. It isn't known whether the defect can turn negative.", "At a charge of +3, with three unpaired electrons and 95% of the atoms' spin on one Cr, it has 4 S at 2.30 to 2.35 Å. At a charge of +2, with four unpaired electrons and 97% of the atoms' spin on one Cr, it has 4 S at 2.39 to 2.48 Å. At a charge of +1, with five unpaired electrons and 95% of the atoms' spin on one Cr, it has 4 S at 2.51 Å and 4 Cd at 3.03 to 3.06 Å.", "From its element at 0 K, whatever else that would form, it costs 0.35 eV less.", "At a charge of +1 the defect can capture a hole from the valence-band top, which frees 1.05 eV. The atoms then move, by 2.8 amu^½ Å in mass-weighted distance, and give 0.43 eV to phonons, so the emission peaks at 0.62 eV. Of that relaxation, 0.16 eV is the correction for the cell's size, mostly for the ions' polarisation beyond it. The motion and its forces are only those within the cell. By the forces that set off that motion, the phonons' mean energy is 26 meV, and so the Huang–Rhys factor is 16. That makes the band 0.25 eV wide at half its height in the cold, and 0.37 eV at 300 K. The two states' parabolas cross 0.23 eV up, which is the classical barrier to capture without light. Any error in HSE06's gap passes into these energies. Stiff modes rule the phonons' mean energy, so the Huang–Rhys factor is a lower bound. This isn't the light of a transition within Cr's own d or f shells, which wasn't calculated. In our tests of an earlier version of this method in GaN, emission peaks were 0.15 to 0.9 eV too low, or 4 to 26% of its gap.", "Where Cr has a partly filled d or f shell, its levels are less sure, since r²SCAN misplaces such a shell. That near the valence-band top, and at so high a charge, (+3/+2) may not lie in the gap at all, given the error of the correction for the cell's size.", "These further numbers aren't settled. By r²SCAN's own states, at +4, +3, +2, +1 and 0, (+1/0) lies 1.07 eV inside the conduction band.", "These numbers aren't settled, and are only for information. With the Fermi level at the valence-band top, the formation energy came out at 2.03 eV or less at a charge of 0. A bound isn't a run's energy, but that of the next charge with a weakly bound carrier added.", "With the Fermi level less than 0.55 eV above the valence-band top its energy is below zero, so it would form until it had pushed the Fermi level back.", "At a charge of +4, where it isn't stable, the last carriers may be the band's own, which only so small a cell holds near the defect. The size correction reaches 3.4 eV in the first supercell, so the energy at a charge of +4 and +3 is less sure. The level (+3/+2) lies inside r²SCAN's own valence band, and would leave the gap if it moved with that edge to HSE06's.", "The chemical potentials rest on energies at 0 K in r²SCAN, by our DFT code, of the elements, the host and any competing phases, each relaxed within its symmetry and searched for lower magnetic states in small cells. Those phases were picked from lists of known and predicted crystals by earlier calculations and learned potentials' estimates, so one may have been missed. Unmeasured cells that seem to be only the host with a little of the guest weren't counted."], "on HSE06": ["Our DFT code then relaxed the perfect cell and five of the defect's structures in HSE06, on the same lattice. The perfect cell's atoms hardly moved. The valence-band top is the perfect cell's highest level, moved by HSE06's step from its k-point to the true top, and the gap of 2.1 eV is HSE06's by our DFT code.", "At each structure's end our DFT code searched for a lower electronic state, with the net spin free. The atoms were held in that search, so it can miss a state that is lower only once they have moved. For the states that count it found none more than 0.03 eV lower.", "With r²SCAN, VASP also relaxed the states that are stable or nearly so in a larger supercell, of 128 atoms whose images lie 16.6 Å apart, and corrected them likewise. That changed their energies by −0.06 eV at +3, 0.00 eV at +2 and +0.01 eV at +1. HSE06 wasn't run in that cell, and its energies at those charges are given the same changes. Any other charge takes the change of the nearest one that was repeated.", "As the Fermi level rises through the gap, the defect's charge goes from +3 to +2, then +1, then 0. (+3/+2) lies 0.01 eV above the valence-band top and 2.10 eV below the conduction-band bottom. (+2/+1) lies 1.12 eV above the valence-band top and 0.99 eV below the conduction-band bottom. (+1/0) isn't settled: at a charge of 0, a further electron may well be held like the one before it, but this method can't show by how much. It isn't known whether the defect can turn negative.", "Counting from the valence-band top, the study from r²SCAN's energies, in the same gap, has (+3/+2) at 0.25 eV; (+2/+1) at 1.05 eV; (+1/0) not settled.", "At a charge of +3, with three unpaired electrons and 94% of the atoms' spin on one Cr, it has 4 S at 2.29 to 2.35 Å. At a charge of +2, with four unpaired electrons and 89% of the atoms' spin on one Cr, it has 4 S at 2.39 to 2.48 Å. At a charge of +1, with five unpaired electrons and 85% of the atoms' spin on one Cr, it has 4 S at 2.53 Å and 6 Cd at 3.04 to 3.08 Å.", "The defect's own relaxation in HSE06 gained 0.01 eV at +4, 0.01 eV at +3, 0.00 eV at +2, 0.01 eV at +1 and 0.03 eV at 0.", "At a charge of +1 the defect can capture a hole from the valence-band top, which frees 1.12 eV. The atoms then move, by 2.9 amu^½ Å in mass-weighted distance, and give 0.54 eV to phonons, so the emission peaks at 0.58 eV. Of that relaxation, 0.17 eV is the correction for the cell's size, mostly for the ions' polarisation beyond it. The motion and its forces are only those within the cell. By the forces that set off that motion, the phonons' mean energy is 30 meV, and so the Huang–Rhys factor is 18. That makes the band 0.30 eV wide at half its height in the cold, and 0.41 eV at 300 K. The two states' parabolas cross 0.16 eV up, which is the classical barrier to capture without light. Any error in HSE06's gap passes into these energies. Stiff modes rule the phonons' mean energy, so the Huang–Rhys factor is a lower bound. This isn't the light of a transition within Cr's own d or f shells, which wasn't calculated. This hybrid's light, as it's calculated here, wasn't checked against measurement.", "Where Cr has a partly filled d or f shell, its levels are less sure, since its starting structures and spins come from semilocal functionals, and a hybrid too can misplace such a shell. That near the valence-band top, and at so high a charge, (+3/+2) may not lie in the gap at all, given the error of the correction for the cell's size.", "These further numbers aren't settled. By HSE06's own states, at +4, +3, +2, +1 and 0, (+1/0) lies 1.28 eV inside the conduction band."], "on DD-RSH-CAM": ["Our DFT code then relaxed the perfect cell and five of the defect's structures in DD-RSH-CAM, on the same lattice. The perfect cell's atoms hardly moved. The valence-band top is the perfect cell's highest level, moved by DD-RSH-CAM's step from its k-point to the true top, and the gap of 2.7 eV is DD-RSH-CAM's by our DFT code. DD-RSH-CAM's share of exact exchange falls from 100% at short range to 18% at long range, which is the inverse of the crystal's electronic permittivity, and is half way between at 0.4 Å.", "At each structure's end our DFT code searched for a lower electronic state, with the net spin free. The atoms were held in that search, so it can miss a state that is lower only once they have moved. For the states that count it found none more than 0.03 eV lower.", "With r²SCAN, VASP also relaxed the states that are stable or nearly so in a larger supercell, of 128 atoms whose images lie 16.6 Å apart, and corrected them likewise. That changed their energies by −0.06 eV at +3, 0.00 eV at +2 and +0.01 eV at +1. DD-RSH-CAM wasn't run in that cell, and its energies at those charges are given the same changes. Any other charge takes the change of the nearest one that was repeated.", "As the Fermi level rises through the gap, the defect's charge goes from +2 to +1, then 0. (+2/+1) lies 1.72 eV above the valence-band top and 0.96 eV below the conduction-band bottom. (+1/0) isn't settled: at a charge of 0, a further electron may well be held like the one before it, but this method can't show by how much. It isn't known whether the defect can turn negative.", "Counting from the valence-band top, the study from r²SCAN's energies, in HSE06's gap of 2.1 eV, has (+3/+2) at 0.25 eV; (+2/+1) at 1.05 eV; (+1/0) not settled. That puts (+3/+2) 1.86 eV and (+2/+1) 1.05 eV below HSE06's conduction-band bottom.", "At a charge of +2, with four unpaired electrons and 91% of the atoms' spin on one Cr, it has 4 S at 2.41 to 2.50 Å. At a charge of +1, with five unpaired electrons and 87% of the atoms' spin on one Cr, it has 4 S at 2.54 Å and 6 Cd at 3.05 to 3.08 Å.", "The defect's own relaxation in DD-RSH-CAM gained 0.01 eV at +4, 0.01 eV at +3, 0.01 eV at +2, 0.02 eV at +1 and 0.05 eV at 0.", "At a charge of +1 the defect can capture a hole from the valence-band top, which frees 1.72 eV. The atoms then move, by 2.8 amu^½ Å in mass-weighted distance, and give 0.57 eV to phonons, so the emission peaks at 1.15 eV. Of that relaxation, 0.18 eV is the correction for the cell's size, mostly for the ions' polarisation beyond it. The motion and its forces are only those within the cell. By the forces that set off that motion, the phonons' mean energy is 31 meV, and so the Huang–Rhys factor is 18. That makes the band 0.31 eV wide at half its height in the cold, and 0.43 eV at 300 K. The two states' parabolas cross 0.59 eV up, which is the classical barrier to capture without light. Any error in DD-RSH-CAM's gap passes into these energies. Stiff modes rule the phonons' mean energy, so the Huang–Rhys factor is a lower bound. This isn't the light of a transition within Cr's own d or f shells, which wasn't calculated. This hybrid's light, as it's calculated here, wasn't checked against measurement.", "Where Cr has a partly filled d or f shell, its levels are less sure, since its starting structures and spins come from semilocal functionals, and a hybrid too can misplace such a shell.", "These further numbers aren't settled. By DD-RSH-CAM's own states, at +4, +3, +2, +1 and 0, (+1/0) lies 1.33 eV inside the conduction band."]}, "run_times": ["HSE06 single point, with a search for lower states, in our DFT code, 2 runs (54 to 55 atoms): 217 to 2,837 s each on 8 vCPUs (AMD EPYC, Intel Xeon).", "HSE06 relaxation, with a search for lower states, in our DFT code, 6 runs (54 to 55 atoms): 142 to 2,240 s each on 8 vCPUs (AMD EPYC, Intel Xeon).", "HSE06 band edges of the host in our DFT code (2 atoms): 9 s on 16 vCPUs (AMD EPYC).", "DD-RSH-CAM single point, with a search for lower states, in our DFT code, 2 runs (54 to 55 atoms): 320 to 6,064 s each on 8 vCPUs (AMD EPYC, Intel Xeon).", "DD-RSH-CAM relaxation, with a search for lower states, in our DFT code, 6 runs (54 to 55 atoms): 185 to 3,717 s each on 8 vCPUs (AMD EPYC, Intel Xeon).", "DD-RSH-CAM band edges of the host in our DFT code (2 atoms): 36 s on 16 vCPUs (Intel Xeon).", "HSE06 single point of a reference in our DFT code (2 atoms): 29 s on 8 vCPUs (AMD EPYC).", "r²SCAN single point, with a search for lower states, in our DFT code, 4 runs (54 to 55 atoms): 109 to 400 s each on 8 vCPUs (Intel Xeon).", "r²SCAN single point of a reference in our DFT code (2 atoms): 8 s on 8 vCPUs (AMD EPYC)."]}